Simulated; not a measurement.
{"formula": "Ac3Si2S8I", "space_group": "C2/c", "property": "point defect", "of": {"defect": "Al on Si's site"}, "method": {"name": "HSE06 supercell at one k-point, with the atoms held where r²SCAN+rVV10 left them after a search in PBEsol, and corrected for its size", "program": "VASP 6.6.1, with our DFT code for the band gap and the permittivities, and pydefect 0.10.1 for the correction", "known_error": "Only two deep acceptors' levels were checked, which were 0.06 and 0.13 eV deeper than measured."}, "notes": ["Charges from +1 to −1 were calculated, in a supercell of 84 atoms whose images lie 11.1 Å apart. There, at one mean-value k-point, away from Γ, VASP relaxed nine defect structures with PBEsol, and then, with r²SCAN+rVV10, the best at each charge that the defect held. A relaxation stops, often at its first step in the second functional, once it is predicted to gain under 4 meV more in the first or 8 meV in the second, and that gain is counted. One that runs out of steps may have up to 50 meV left. The size correction (after Kumagai and Oba) uses a static permittivity of 10.8 to 12.1 by axis.", "This Al has no valence electron left to give once the defect's charge is −1, so at +1 the further holes are on the host's atoms. Only the nearest neighbours are listed, so longer bonds may be left out.", "The remaining notes are on the crystal's structure and ground state.", "The gap in r²SCAN+rVV10 is typically 20 to 30% too narrow, by our tests."], "caution": "Some of these results are doubtful; see the notes after them.", "structure": {"cell": {"a": 16.533, "b": 8.113, "c": 11.149, "beta": 98.15}, "sites": [["Ac", "4e", 0, 0.0891, 0.25], ["Ac", "8f", 0.1953, 0.3831, 0.6782], ["Si", "8f", 0.1599, 0.0374, 0.0304], ["S", "8f", 0.0702, 0.1467, 0.5416], ["S", "8f", 0.1457, 0.2379, 0.1461], ["S", "8f", 0.1515, 0.1042, 0.8459], ["S", "8f", 0.2223, 0.4313, 0.4146], ["I", "4e", 0, 0.5155, 0.25]], "relaxed_in": "r²SCAN+rVV10", "starting_structure": "a guess, made by putting other elements into another crystal's structure, and relaxing or resizing it with learned potentials"}, "values": {"host_band_gap_eV": 4.01, "stable_charges": [1, -1], "transition_levels": [{"charges": "+1/-1", "above_valence_band_eV": 0.95, "below_conduction_band_eV": 3.05}]}, "ground_state": {"method": "r²SCAN+rVV10", "program": "our DFT code", "energy_above_hull_meV_per_atom": 0, "magnetic_order": "none"}, "notes_on_the_results": {"notes": ["VASP then ran HSE06 on four of the defect's structures and on the perfect cell, with the atoms held. Those are the states that were stable in r²SCAN or might become so, and the hybrid hasn't tested any other charge. The valence-band top is the perfect cell's highest level, moved by r²SCAN's step from its k-point to the true top, and the gap of 4.0 eV is HSE06's by our DFT code. These values leave out spin–orbit coupling, which narrows the ground state's gap by 0.08 eV.", "As the Fermi level rises through the gap, the defect's charge goes from +1 to −1. (+1/−1) lies 0.95 eV above the valence-band top and 3.05 eV below the conduction-band bottom. It takes more than one electron at once (negative U), and there the charge 0 lies 0.35 eV higher.", "Counting from the valence-band top, the study from r²SCAN+rVV10's energies, in the same gap, has (+1/−1) at 0.86 eV.", "At a charge of −1, it has 4 S at 2.22 to 2.25 Å, where Si had 4 S at 2.11 to 2.14 Å. At a charge of +1, it has 4 S at 2.17 to 2.37 Å, where Si had 4 S at 2.11 to 2.14 Å, and lies 0.3 Å off the site, and two S have formed a bond of 2.10 Å.", "HSE06 often makes so wide a gap too narrow, by a few tenths of an eV or, in the widest, by over 2 eV, so levels may lie further from one edge or both than is given, and one just inside the true gap may be missed."]}, "run_times": {"this_property": ["Our DFT code, r²SCAN single point (28 atoms, 18 k-points): 1.7 min on 4 vCPUs (Intel Xeon).", "Our DFT code, r²SCAN single point (28 atoms, 64 k-points): 20 s on 16 vCPUs (AMD EPYC).", "Our DFT code, r²SCAN single point with band energies, 4 runs (28 atoms): from 19 s (18 k-points, bands at 24 k-points) to 1.9 min (18 k-points, bands at 50 k-points) on 16 vCPUs, summing to 3.4 min.", "Our DFT code, HSE06 single point with band energies (28 atoms, 9 k-points, bands at 1 k-point): 5.7 min on 32 vCPUs (Intel Xeon).", "Our DFT code, r²SCAN DFPT Γ-point phonons, permittivity and Born charges with their ground state (28 atoms, 18 k-points, 144-point k-mesh for the field's response in a reduced basis): 85 min on 16 vCPUs (Intel Xeon).", "pydefect, finite-size charge corrections, 16 runs: 2 to 7 s each on 4 vCPUs, summing to 44 s.", "Its runs, timed or not, include those on the perfect crystal, and the semilocal search for the defect's structures."]}}